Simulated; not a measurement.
{"formula": "Mn2FeB2", "space_group": "Cmmm", "property": "magnetic moments under pressure", "method": {"name": "r²SCAN, from cells of slightly less and more volume with the shape and atoms relaxed, at 0 K", "program": "dft", "known_error": "In our tests of r²SCAN on three strongly magnetic metals, the net moment's fall with pressure was within 12% of the measured one in two of them, but three times too small in YFe₂, and in 29 crystals whose d ln m/d ln V was 1 or more, another meta-GGA found no magnetic order in half, and typically differed by a factor of two in the rest."}, "notes": ["r²SCAN can give V, Cr or Mn moments that are too large, or that the real metal lacks, and may then make it far too soft. In one test, on ten metals in which a third or more of the atoms were of those elements and had at least 1 μB, three bulk moduli were 24 to 43% below the measured ones, and the rest within 18%.", "The remaining notes are on the crystal's structure and ground state.", "r²SCAN puts the magnetic metals Cr, Fe and Co too low in energy beside many of their compounds, so one that has been made can seem unstable, most of all where that element is among its competing phases.", "r²SCAN can give a metal moments that are too large, or that the real one lacks, and can choose the wrong order."], "structure": {"cell": {"a": 2.926, "b": 10.662, "c": 2.905}, "sites": [["Mn", "4i", 0, 0.1406, 0], ["Fe", "2c", 0.5, 0, 0.5], ["B", "4j", 0, 0.2966, 0.5]], "relaxed_in": "r²SCAN", "starting_structure": "a calculated one from the Open Quantum Materials Database"}, "values": {"log_moment_slope_with_log_volume": 1.14, "hydrostatic_bulk_modulus_GPa": 212}, "ground_state": {"method": "r²SCAN", "program": "dft", "energy_above_hull_meV_per_atom": 67, "magnetic_order": "ferromagnetic"}, "notes_on_the_results": {"notes": ["With 2% less and more volume (steps of 0.02 in ln V), and the shape and atoms relaxed, in the same magnetic order, the pressure changes by +4.51 and −3.99 GPa, which is a bulk modulus of 212 GPa. Each 1% of volume changes a by 0.28%, b by 0.37% and c by 0.35%.", "The integral of the spin density's size, which is 1.57 μB per atom, changes by −2.18% when squeezed and by +2.36% when stretched, so d ln m/d ln V is 1.14. The net moment changes by −0.122 and +0.136 μB per formula unit.", "The remaining notes are on the crystal's structure and ground state.", "Another structure of this formula, one from Alexandria in space group P4/mbm, lies 31 meV per atom below the crystal."]}, "run_times": {"this_property": ["r²SCAN relaxation in a fixed cell, 6 runs (5 atoms, 1,944 k-points, spin-polarised): from 9 s (2 steps) to 22 s (3 steps) on 16 vCPUs (AMD EPYC), summing to 92 s."]}}